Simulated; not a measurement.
{"formula": "Y3Co2Pt", "space_group": "P4/mmm", "property": "orbital make-up of the electronic states", "method": {"name": "r²SCAN, with Löwdin's projections of the states", "program": "our DFT code", "known_error": "In our tests on 61 crystals, our DFT code and VASP agreed within 0.05 eV on a centre and 1 point on a share nine times in ten, but another choice of orbitals often changes a share by 10 to 60% of itself, and typically moves a centre by 0.1 eV, or by 0.3 for an early metal's d and 0.7 for a metal's p."}, "notes": ["Our DFT code projects the states on free atoms' orbitals, made orthogonal by Löwdin's method, and our own script averages over energy, so counts and shares are approximate.", "A shell's centre is the mean energy of the middle 80% of its filled states, over all its element's atoms, and its marks are the means around their 10% and 90% points. Its count includes its share of the bonds, so a formally empty shell has one too.", "Energies are from the Fermi level, and states are counted down to −12 eV, or −17 for Y 4d. A shell may have gaps between its marks, so its centre is a mean and needn't be a level. Weight in a distant band can pull a mark far out, and the centre too.", "Densities of states are of both spins, and are converged to about 5%, except beside narrow peaks and in dips. Those at the Fermi level are averaged over about 0.1 eV, so beside a steep edge they take in its tail.", "The rest of the states lies in shells that aren't named, such as most elements' outer s, or in no orbital, as between the atoms. Most metals' empty p shells aren't projected on, so their neighbours' counts and shares take in part of that weight.", "The d shell of Y is wide enough to take in part of the neighbours' states, so its weight in the filled states and at the Fermi level can be too high.", "These states are calculated without spin–orbit coupling, which would split Pt 5d.", "The remaining notes are on the crystal's structure and ground state.", "r²SCAN puts the magnetic metals Cr, Fe and Co too low in energy beside many of their compounds, so one that has been made can seem unstable, most of all where that element is among its competing phases.", "r²SCAN can give a metal moments that are too large, or that the real one lacks, and can choose the wrong order."], "structure": {"cell": {"a": 3.436, "c": 10.193}, "sites": [["Y", "1a", 0, 0, 0], ["Y", "2g", 0, 0, 0.3289], ["Pt", "1d", 0.5, 0.5, 0.5], ["Co", "2h", 0.5, 0.5, 0.1686]], "relaxed_in": "r²SCAN", "starting_structure": "a guess, made by putting other elements into a known structure and scaling its cell"}, "values": {"filled_shells": {"Y 4d": {"electrons_per_atom": 2.2, "centre_eV": -2.06, "lower_mark_eV": -4.2, "upper_mark_eV": -0.5}, "Pt 5d": {"electrons_per_atom": 9.0, "centre_eV": -3.53, "lower_mark_eV": -4.4, "upper_mark_eV": -2.2}, "Co 3d": {"electrons_per_atom": 7.8, "centre_eV": -1.73, "lower_mark_eV": -2.9, "upper_mark_eV": -0.8}}, "states_at_the_fermi_level_per_eV_per_atom": 0.39, "mean_states_per_eV_per_atom_in_ranges_from_the_fermi_level": {"−1.5 to 0 eV": 1.19, "−0.3 to 0 eV": 0.4, "0 to 0.3 eV": 0.42, "0 to 1.5 eV": 0.53}, "shares_at_the_fermi_level_percent": {"Y 4d": 52, "Co 3d": 14, "Pt 5d": 5, "the rest": 30}, "states_at_the_fermi_level_per_eV_per_atom_of_its_element": {"Y 4d": 0.4, "Pt 5d": 0.11, "Co 3d": 0.16}}, "ground_state": {"method": "r²SCAN", "program": "our DFT code", "energy_above_hull_meV_per_atom": 56, "magnetic_order": "ferromagnetic"}, "notes_on_the_results": {"notes": ["Within 1.5 eV of the Fermi level the density of states, per eV and atom and averaged over about 0.1 eV, is highest (1.98) at −1.25 eV. It stays above half of that from −2.23 to −0.58 eV, which reaches beyond those 1.5 eV. Within 1.5 eV of the Fermi level it is lowest (0.39) at the Fermi level."]}, "run_times": {"this_property": ["Our DFT code, r²SCAN single point with density of states (6 atoms, 400 k-points, 2,527-point k-mesh for the density of states, spin-polarised): 38 s on 16 vCPUs (AMD EPYC)."]}}